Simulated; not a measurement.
{"formula": "Ru2CrAl", "space_group": "Fm-3m", "property": "altermagnetism and spin splitting", "method": {"name": "r²SCAN", "program": "dft", "known_error": "Its classing of a given order agreed with a second analysis for all 137 antiferromagnets in our tests, so it is as sure as the calculated order and structure."}, "notes": ["The remaining notes are on the crystal's structure and ground state.", "r²SCAN puts the magnetic metals Cr, Fe and Co too low in energy beside many of their compounds, so one that has been made can seem unstable, most of all where that element is among its competing phases.", "r²SCAN can give a metal moments that are too large, or that the real one lacks, and can choose the wrong order."], "structure": {"cell": {"a": 5.938}, "sites": [["Ru", "8c", 0.25, 0.25, 0.25], ["Cr", "4a", 0, 0, 0], ["Al", "4b", 0.5, 0.5, 0.5]], "relaxed_in": "r²SCAN", "starting_structure": "a calculated one from the Open Quantum Materials Database"}, "values": {"is_altermagnet": false, "largest_spin_moment_within_a_sphere_μB": 1.67}, "ground_state": {"method": "r²SCAN", "program": "dft", "energy_above_hull_meV_per_atom": 6, "magnetic_order": "antiferromagnetic"}, "notes_on_the_results": {"notes": ["In the calculated order, spins are opposed in 2/3 of the Cr–Cr pairs at 4.20 Å and in 1/3 at 5.94 Å. The real crystal's pattern can be another.", "It isn't an altermagnet, since a translation takes one spin's atoms to the other's, which makes the two spins' bands the same at every k-point. None of the orders that were searched is one.", "The remaining notes are on the crystal's structure and ground state.", "The crystal lies 6 meV per atom above another structure of this formula, one from OQMD in space group P4/mmm."]}}